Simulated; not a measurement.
{"formula": "MgO", "space_group": "Fm-3m", "property": "the elastic constants, and the bulk, shear and Young's moduli", "method": {"name": "small strains, starting from the crystal as relaxed in SCAN", "program": "VASP 6.6.1", "run_in": "SCAN", "as_run": ["VASP strained the relaxed crystal, in SCAN."], "in_general": "The cell is strained slightly along each independent direction, its atoms are relaxed, and the elastic constants are read from the stresses, in the ground state's own method and magnetic order. The moduli are Hill's means for a dense polycrystal at 0 K. They say how a perfect crystal gives at first, and nothing of when it yields or breaks. Our DFT code, VASP or ABINIT gives the forces and stresses, and our own scripts fit the constants to them. Outside our DFT code they also relax the atoms, and they correct VASP's stress for its cutoff."}, "notes": ["VASP strained the relaxed crystal, in SCAN."], "values": {"bulk_modulus_in_GPa": 175, "shear_modulus_in_GPa": 139, "Young's_modulus_in_GPa": 331}, "structure": {"cell": {"a": 4.185}, "sites": [["Mg", "4a", 0, 0, 0], ["O", "4b", 0.5, 0.5, 0.5]], "relaxed_in": "SCAN", "starting_structure": "a measured one from the Crystallography Open Database"}, "notes_on_the_results": {"notes": ["Elastic constants in GPa (atoms relaxed under strains of about 1%): C₁₁ = 327, C₁₂ = 99.1, C₄₄ = 160.", "A polycrystal, by Hill's mean: bulk modulus 175 GPa, shear modulus 139 GPa, Young's modulus 331 GPa, Poisson's ratio 0.19."]}, "run_times": {"this_calculation": ["The learned potential PET-OMat, finite-difference Hessian to precondition DFT's relaxation, 2 runs (2 atoms): 1 s each on 4 vCPUs (AMD EPYC).", "VASP, SCAN relaxation in a fixed cell for the elastic constants, 2 runs (2 atoms, 10×10×10 k-mesh, 1 step): 17 to 40 s each on 4 vCPUs (AMD EPYC).", "Together these used 3.9 vCPU-minutes."]}}